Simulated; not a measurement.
{"formula": "CrPt4CuGa2", "space_group": "P4/mmm", "property": "orbital make-up of the electronic states", "method": {"name": "r²SCAN, with Löwdin's projections of the states", "program": "our DFT code", "known_error": "In our tests on 61 crystals, our DFT code and VASP agreed within 0.05 eV on a centre and 1 point on a share nine times in ten, but another choice of orbitals often changes a share by 10 to 60% of itself, and typically moves a centre by 0.1 eV, or by 0.3 for an early metal's d and 0.7 for a metal's p."}, "notes": ["Our DFT code projects the states on free atoms' orbitals, made orthogonal by Löwdin's method, and our own script averages over energy, so counts and shares are approximate.", "A shell's centre is the mean energy of the middle 80% of its filled states, over all its element's atoms, and its marks are the means around their 10% and 90% points. Its count includes its share of the bonds, so a formally empty shell has one too.", "Energies are from the Fermi level, and states are counted down to −12 eV, or −17 for Cr 3d, Ga 4s and Ga 4p. A shell may have gaps between its marks, so its centre is a mean and needn't be a level. Weight in a distant band can pull a mark far out, and the centre too.", "Densities of states are of both spins, and are converged to about 5%, except beside narrow peaks and in dips. Those at the Fermi level are averaged over about 0.1 eV, so beside a steep edge they take in its tail.", "The rest of the states lies in shells that aren't named, such as most elements' outer s, or in no orbital, as between the atoms. Most metals' empty p shells aren't projected on, so their neighbours' counts and shares take in part of that weight.", "These states are calculated without spin–orbit coupling, which would split Pt 5d.", "The remaining notes are on the crystal's structure and ground state.", "r²SCAN puts the magnetic metals Cr, Fe and Co too low in energy beside many of their compounds, so one that has been made can seem unstable, most of all where that element is among its competing phases.", "r²SCAN can give a metal moments that are too large, or that the real one lacks, and can choose the wrong order."], "caution": "The crystal's structure or ground state is in some doubt; see the notes after the results.", "values": {"filled_shells": {"Cr 3d": {"electrons_per_atom": 4.9, "centre_eV": -2.01, "lower_mark_eV": -5.2, "upper_mark_eV": -0.4}, "Pt 5d": {"electrons_per_atom": 9.0, "centre_eV": -3.82, "lower_mark_eV": -6.0, "upper_mark_eV": -1.6}, "Cu 3d": {"electrons_per_atom": 9.7, "centre_eV": -2.63, "lower_mark_eV": -4.5, "upper_mark_eV": -1.4}, "Ga 4s": {"electrons_per_atom": 1.2, "centre_eV": -7.65, "lower_mark_eV": -9.9, "upper_mark_eV": -2.0}, "Ga 4p": {"electrons_per_atom": 2.4, "centre_eV": -4.63, "lower_mark_eV": -7.5, "upper_mark_eV": -1.0}}, "states_at_the_fermi_level_per_eV_per_atom": 0.43, "mean_states_per_eV_per_atom_in_ranges_from_the_fermi_level": {"−1.5 to 0 eV": 0.66, "−0.3 to 0 eV": 0.47, "0 to 0.3 eV": 0.33, "0 to 1.5 eV": 0.37}, "shares_at_the_fermi_level_percent": {"Pt 5d": 40, "Cr 3d": 27, "Ga 4p": 14, "Cu 3d": 6, "Ga 4s": 4, "the rest": 10}, "states_at_the_fermi_level_per_eV_per_atom_of_its_element": {"Cr 3d": 0.91, "Pt 5d": 0.34, "Cu 3d": 0.19, "Ga 4s": 0.061, "Ga 4p": 0.25}}, "structure": {"cell": {"a": 3.99, "c": 7.19}, "sites": [["Cr", "1a", 0, 0, 0], ["Pt", "4i", 0, 0.5, 0.2534], ["Cu", "1d", 0.5, 0.5, 0.5], ["Ga", "1b", 0, 0, 0.5], ["Ga", "1c", 0.5, 0.5, 0]], "relaxed_in": "r²SCAN", "starting_structure": "a calculated one from the Open Quantum Materials Database"}, "ground_state": {"method": "r²SCAN", "program": "our DFT code", "energy_above_hull_meV_per_atom": 33, "magnetic_order": "antiferromagnetic"}, "notes_on_the_results": {"notes": ["Within 1.5 eV of the Fermi level the density of states, per eV and atom and averaged over about 0.1 eV, is highest (0.96) at −1.30 eV. Within 1.5 eV of the Fermi level it is lowest (0.26) at +0.40 eV.", "The remaining notes are on the crystal's structure and ground state.", "In its magnetic order, a distortion strains the crystal by up to 0.2%, which is averaged out in the structure that is given."]}, "run_times": {"this_property": ["Our DFT code, r²SCAN single point with density of states (16 atoms, 225 k-points, 1,700-point k-mesh for the density of states, spin-polarised): 65 s on 16 vCPUs (AMD EPYC)."]}}